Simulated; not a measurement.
{"formula": "Pd3Hg", "space_group": "I4/mmm", "property": "relaxed structure and formation energy", "method": {"name": "r²SCAN", "program": "our DFT code", "known_error": "On alloys and other crystals with few anions or none in our tests, it missed measured formation enthalpies by 0.05 eV per atom and volumes by 1.5% on average. Its competing phases and elements may have used any of our builds. Put on one zero, their energies agreed within 0.13 meV per atom in nine of ten, but about one magnetic run in fifty ended in another state."}, "notes": ["A learned potential took the relaxation's first steps, and DFT finished it. No distortion of lower symmetry was looked for, except any that an order of spins or orbitals brings, so the crystal may be unstable against one.", "The values with spin–orbit coupling rest on a further run, with no atom moved. All the others leave it out. In our tests on six compounds, our DFT code and VASP differed by 0.01 eV per atom on average in the coupling's effect on the formation energy.", "The hull is built from a list of measured and predicted phases of these elements, in the same method. Most of those were relaxed by a learned potential and then loosely by DFT, which in a few left the potential's cell as it was.", "In our tests the cohesive energies of 22 transition metals missed by 0.4 eV per atom on average, and a compound carries its elements' errors in proportion.", "The states at the Fermi level are averaged over about 0.1 eV.", "A label such as Pd1 counts that element's sites, in the structure's order.", "The relaxed crystal is itself among the listed phases, one from the Materials Project."], "caution": "Some of these results are doubtful; see the notes after them.", "values": {"formation_energy_eV_per_atom": -0.172, "energy_above_hull_meV_per_atom": 0, "cohesive_energy_eV_per_atom": 3.36, "band_gap_eV": 0.0, "states_at_fermi_level_per_eV_per_atom": 0.56, "unenhanced_sommerfeld_coefficient_mJ_per_K2_per_mol_of_atoms": 1.32, "density_g_per_cm3": 13.39, "volume_Å3_per_atom": 16.12, "magnetic_order": "none", "formation_energy_with_spin_orbit_eV_per_atom": -0.193, "band_gap_with_spin_orbit_eV": 0.0, "states_at_fermi_level_with_spin_orbit_per_eV_per_atom": 0.56, "dimensions_of_bonding": 3, "is_polar": false, "nearest_neighbours_Å": {"Pd–Hg": 2.83, "Pd–Pd": 2.83}, "neighbours": {"Pd1": "8 Pd at 2.83 Å and 4 Hg at 2.84 Å [cuboctahedron]", "Pd2": "8 Pd (4 at 2.83 and 4 at 2.84 Å) and 4 Hg at 2.83 Å [cuboctahedron]", "Hg": "12 Pd (8 at 2.83 and 4 at 2.84 Å) [cuboctahedron]"}, "lowest_mixture_of_other_formulas": [{"formula": "Pd5Hg", "space_group": "Cmmm", "share_of_atoms": 0.5, "formation_energy_eV_per_atom": -0.107, "structure_is_from": "Alexandria"}, {"formula": "Pd2Hg", "space_group": "Pnma", "share_of_atoms": 0.5, "formation_energy_eV_per_atom": -0.203, "structure_is_by_analogy": true}], "energy_above_that_mixture_meV_per_atom": -17}, "structure": {"cell": {"a": 4.017, "c": 7.989}, "sites": [["Pd", "2a", 0, 0, 0], ["Pd", "4d", 0, 0.5, 0.25], ["Hg", "2b", 0, 0, 0.5]], "relaxed_in": "r²SCAN", "before_relaxation": {"source": "a calculated one from the Materials Project", "space_group": "I4/mmm", "cell": {"a": 4.016, "c": 8.057}, "sites": [["Pd", "2a", 0, 0, 0], ["Pd", "4d", 0, 0.5, 0.25], ["Hg", "2b", 0, 0, 0.5]]}}, "notes_on_the_results": {"notes": ["The formation energy is relative to fcc Pd (ferromagnetic in r²SCAN, unlike the real metal; the moments lower that metal by about 10 meV per Pd atom) and solid Hg.", "Learned potentials relaxed some other structures of this formula and put them higher, and DFT didn't calculate them, so one may still be lower. The nearest are in space groups Pm-3m and P6_3/mmc, and are estimated to lie about 25 and 25 meV per atom higher.", "No lower state came from starting with parallel spins."]}, "run_times": {"relaxation_and_ground_state": ["The learned potential PET-MAD, first guess at the structure, which DFT may not use (4 atoms): 11 s on 4 vCPUs (Intel Xeon).", "Our DFT code, r²SCAN single point, 4 runs (4 atoms): from 4 s to 7 s (both of those: 432 k-points, spin-polarised, light settings) on 4 vCPUs, summing to 21 s.", "Our DFT code, r²SCAN relaxation, 2 runs (4 atoms, 6 steps): 27 s (600 k-points) and 28 s (3,456 k-points) on 4 vCPUs.", "Our DFT code, r²SCAN single point with band energies (4 atoms, 800 k-points, bands at 301 k-points): 12 s on 4 vCPUs (Intel Xeon 6975P-C).", "Our DFT code, r²SCAN single point with density of states (4 atoms, 2,000 k-points): 6 s on 4 vCPUs (AMD EPYC 9R45).", "Our DFT code, r²SCAN+SOC single point with density of states (4 atoms, 2,000 k-points): 26 s on 4 vCPUs (Intel Xeon 6975P-C).", "Together these used 8.7 vCPU-minutes."]}}